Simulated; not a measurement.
{"reaction": "ZnH(NEtMe) → Zn + HNEtMe", "what": "Reductive elimination of H–NEtMe from (ethylmethylamido)hydridozinc, in the gas", "ligands": {"NEtMe": "ethylmethylamido"}, "about": "Each species is calculated as one uncharged molecule in vacuum, in its lowest form found, whatever its form in a real solid, liquid or vapour. Molecules are chosen to fill series, and some have never been made.", "series": ["Reductive elimination of H–NEtMe from MH(NEtMe), in the gas", "Reductive elimination of H–X from ZnHX, in the gas"], "method": {"program": "The DFT code, in Gaussian basis sets, with all electrons and scalar relativity (X2C).", "structures": "Shapes, conformers and spins were searched with the learned potential OrbMol-v2. The lowest few of each spin were then relaxed in PBE0-D3(BJ), which also gave the harmonic vibrations. That used x2c-TZVPPall on C and H, and the energies' basis on other atoms.", "energies": "Single points on those structures, each with a search for lower electronic states, in x2c-TZVPPall (quadruple zeta from K on) with added diffuse functions, and with no counterpoise correction. Open shells are unrestricted, and so is a singlet where that lowers it. Each species has the spin that is lowest in ωB97M-V, which is the main method. ωB97M(2) is a double hybrid.", "CCSD(T)": "On restricted Hartree–Fock orbitals, in x2c-TZVPPall, plus MP2's change on going to x2c-QZVPPall with added diffuse functions. Hf to Hg instead have cc-pwCVTZ-PP and cc-pwCVQZ-PP, with core potentials. The valence is correlated, with any shells just under it, and the rest is frozen. It isn't extrapolated to a complete basis.", "thermal_terms": "An ideal gas at 1 bar, of rigid rotors with PBE0-D3(BJ)'s unscaled harmonic vibrations. The entropy of modes under about 100 cm⁻¹ is damped by Grimme's formula. Only one conformer counts, so entropies and free energies of floppy molecules are rough. All the methods share these terms, and the spin–orbit shift.", "charges_and_bond_orders": "Intrinsic charges and spin populations come from the DFT code's own form of intrinsic atomic orbitals, and bond orders are Wiberg–Mayer indices in similar orbitals.", "spin_orbit_coupling": "Only degenerate radicals' first-order lowering is counted, from their PBE0 orbitals, or for a free atom from the DFT code's built-in PBE atom."}, "check_against_measurements": "This reaction counts as unchecked, as the check had too few cases like it. On 16 measured enthalpies of reductive elimination (of H2, CH4, SiH4 or a halogen, mostly from groups 13 and 14), ωB97M-V is off by a mean of 11 kJ/mol (3.7%), and passes the marks that were set beforehand.", "check_of_the_search": "Of 139 random reactions that were searched again, with 2.5 times the effort and other random starts, 0 of 263 species and 2 of 32 saddles came out over 4 kJ/mol lower. The largest fall in a barrier was 41 kJ/mol (13%). The reaction enthalpies moved by a mean of 0.1 kJ/mol (0.04%). That leaves out 1 whose repeat hadn't ended.", "doubts": ["Some of these results are doubtful; see the notes after them."], "products_less_reactants": {"enthalpy_at_298_K_kJ_per_mol": {"ωB97M-V": -2.6, "PBE0-D3(BJ)": -1.8, "r²SCAN-D4": 20.6, "ωB97M(2)": 5.3, "CCSD(T)": 14.3}, "agreement": "The 5 values leave its sign open, as at least one is within 4 kJ/mol of zero. They span 23 kJ/mol.", "its_parts_kJ_per_mol": {"ωB97M-V electronic energy": -16.7, "spin–orbit shift": 0.0, "PBE0-D3(BJ) zero-point energy": 13.0, "heating to 298 K": 1.1}, "PBE0-D3(BJ)_entropy_at_298_K_J_per_mol_K": 113, "ωB97M-V_Gibbs_energy_at_1_bar_kJ_per_mol": {"298 K": -36, "500 K": -60, "700 K": -82}, "D3(BJ)_dispersion's_part_of_PBE0's_value_kJ_per_mol": 7.5}, "barrier": {"path": "One step, in the reactant's spin, in which a hydrogen moves from the centre to the ligand, which leaves. No other mechanism was searched, and one may be faster.", "search": "It's the lowest found in 24 tries with the learned potential OrbMol-v2, refined in PBE0-D3(BJ). Only the potential's own saddle, which lies close by, was followed downhill to both sides.", "check_against_measurements": "This reaction counts as unchecked, as the check had too few cases like it. A check on 9 measured activation energies (of β-hydride elimination from alkyls of B, Al and Ga, and of the decay of SiH4, Si2H6 and GeH4) missed its marks, as only 5 gave a saddle in PBE0. With ωB97M-V added for such saddles, 9 of the same cases give one, and ωB97M-V is off by a mean of 10 kJ/mol (6.3%), and most on Si2H6, whose saddle lies under its products. Its changes between like molecules are 83% off, and too few are clear for a verdict.", "from_the_separate_reactants_to_the_saddle_without_tunnelling": {"enthalpy_at_298_K_kJ_per_mol": {"ωB97M-V": 258.1, "PBE0-D3(BJ)": 235.7, "r²SCAN-D4": 224.9, "ωB97M(2)": 259.5, "CCSD(T)": 234.4}, "agreement": "The 5 values agree on its sign. They span 35 kJ/mol, or 13% of ωB97M-V's.", "its_parts_kJ_per_mol": {"ωB97M-V electronic energy": 266.1, "spin–orbit shift": 0.0, "PBE0-D3(BJ) zero-point energy": -7.5, "heating to 298 K": -0.5}, "PBE0-D3(BJ)_entropy_at_298_K_J_per_mol_K": 4, "ωB97M-V_Gibbs_energy_at_1_bar_kJ_per_mol": {"298 K": 257, "500 K": 256, "700 K": 256}, "D3(BJ)_dispersion's_part_of_PBE0's_value_kJ_per_mol": -0.7}, "saddle_in_PBE0-D3(BJ)": {"imaginary_wavenumber_cm⁻¹": 1085, "breaking": [{"bond": "Zn–H", "length_Å": 1.629, "order": 0.49}, {"bond": "Zn–N", "length_Å": 2.033, "order": 0.34}], "forming": [{"bond": "N–H", "length_Å": 1.81, "order": 0.4}], "moving_hydrogen's_intrinsic_charge_e": -0.21, "centre's_intrinsic_charge_e": 0.66, "atoms_Å": "Zn 0.000 0.000 0.000; H -0.293 1.107 -1.158; C -1.804 2.537 1.098; C -2.637 1.699 0.152; N -1.883 0.627 -0.438; C -2.617 -0.096 -1.441; H -1.395 1.927 1.907; H -2.408 3.325 1.549; H -0.971 3.006 0.573; H -3.499 1.275 0.693; H -3.070 2.335 -0.633; H -3.069 0.569 -2.187; H -1.953 -0.795 -1.960; H -3.430 -0.683 -0.991"}}, "rates": {"method": "Transition-state theory for this one path, with no tunnelling or recrossing. It's capped where the step or its reverse would outrun the collisions of hard spheres 5 Å across. It's the forward rate alone, in the high-pressure limit, so a small molecule at a reactor's pressure can be far slower, and a surface far faster. The rates aren't checked against measurements, and an error of 10 kJ/mol changes one 8-fold at 300 °C. The methods share their entropies, whose error can be tenfold too, and isn't in the spread.", "200 °C": {"log10_of_the_rate_per_s": {"ωB97M-V": -15.3, "PBE0-D3(BJ)": -12.8, "r²SCAN-D4": -11.6, "ωB97M(2)": -15.4, "CCSD(T)": -12.7}, "spread_across_methods_in_powers_of_ten": 3.8, "in_ωB97M-V": {"set_by": "the saddle", "ΔH_kJ_per_mol": 258, "log10_of_the_prefactor_of_exp(−ΔH/RT)_per_s": 13.1}}, "300 °C": {"log10_of_the_rate_per_s": {"ωB97M-V": -10.3, "PBE0-D3(BJ)": -8.2, "r²SCAN-D4": -7.2, "ωB97M(2)": -10.4, "CCSD(T)": -8.1}, "spread_across_methods_in_powers_of_ten": 3.1, "in_ωB97M-V": {"set_by": "the saddle", "ΔH_kJ_per_mol": 257, "log10_of_the_prefactor_of_exp(−ΔH/RT)_per_s": 13.2}}, "400 °C": {"log10_of_the_rate_per_s": {"ωB97M-V": -6.7, "PBE0-D3(BJ)": -5.0, "r²SCAN-D4": -4.1, "ωB97M(2)": -6.8, "CCSD(T)": -4.9}, "spread_across_methods_in_powers_of_ten": 2.7, "in_ωB97M-V": {"set_by": "the saddle", "ΔH_kJ_per_mol": 257, "log10_of_the_prefactor_of_exp(−ΔH/RT)_per_s": 13.2}}}, "species": [{"species": "ZnH(NEtMe)", "name": "(ethylmethylamido)hydridozinc", "formula": "C3H9NZn", "spin": "singlet", "starts_relaxed": {"by the learned potential": 32, "by DFT, until clearly higher": 1}, "in_PBE0-D3(BJ)": {"bonds_to_the_centre": [{"ligand": "H", "count": 1, "distances_Å": {"Zn–H": 1.503}, "bond_order": 0.64, "relaxed_force_constant_N_per_m": 238, "ligand's_intrinsic_charge_e": -0.46}, {"ligand": "NEtMe", "count": 1, "distances_Å": {"Zn–N": 1.807}, "bond_order": 0.44, "relaxed_force_constant_N_per_m": 344, "ligand's_intrinsic_charge_e": -0.71}], "angles_degrees": {"H–Zn–N": [178]}, "centre's_charge_e": {"intrinsic": 1.17, "Bader": 0.87}, "dipole_moment_D": 0.52, "highest_filled_level_eV": -5.71, "orbital_gap_eV": 5.33, "zero_point_energy_kJ_per_mol": 304.7, "entropy_at_298_K_J_per_mol_K": 356, "strongest_harmonic_infrared_bands_[cm⁻¹,km/mol]": [[517, 66], [1217, 72], [2016, 118], [2939, 81], [2953, 242]], "atoms_Å": "Zn 0.000 0.000 0.000; H 1.494 -0.161 0.048; C -1.665 1.950 1.570; C -2.549 1.107 0.676; N -1.798 0.155 -0.093; C -2.625 -0.654 -0.947; H -1.118 1.324 2.282; H -2.250 2.667 2.146; H -0.938 2.517 0.979; H -3.301 0.591 1.298; H -3.124 1.772 0.009; H -3.188 -0.046 -1.673; H -2.028 -1.368 -1.519; H -3.366 -1.234 -0.375"}}, {"species": "Zn", "name": "zinc atom", "formula": "Zn", "spin": "singlet", "spins_tried": ["singlet", "triplet"], "in_PBE0-D3(BJ)": {"dipole_moment_D": 0.0, "highest_filled_level_eV": -6.69, "orbital_gap_eV": 6.14, "zero_point_energy_kJ_per_mol": 0.0, "entropy_at_298_K_J_per_mol_K": 161, "atoms_Å": "Zn 0.000 0.000 0.000"}}, {"species": "HNEtMe", "name": "ethylmethylamine", "formula": "C3H9N", "smiles": "CCNC", "spin": "singlet"}], "notes_on_the_results": {"doubts": ["In ωB97M-V, the saddle is a mixture of spins (⟨S²⟩ is 0.26, against 0.00 for a pure singlet), and its energy isn't corrected for that."]}, "run_times": ["search over shapes, conformers and spins, with the learned potential OrbMol-v2, 2 runs (13 to 14 atoms): 16 to 59 s each on 4 vCPUs (AMD EPYC).", "PBE0-D3(BJ) relaxations and vibrations, in the DFT code, 3 runs (1 to 14 atoms): 7 to 154 s each on 4 vCPUs (AMD EPYC).", "single points in four functionals, with PBE0's charges and bond orders, in the DFT code, 4 runs (1 to 14 atoms): 11 to 227 s each on 4 vCPUs (AMD EPYC).", "CCSD(T) in a triple-zeta basis, and MP2 in a quadruple-zeta one, in the DFT code, 2 runs (14 atoms): 65 to 118 s each on 16 vCPUs (AMD EPYC).", "CCSD(T) in a triple-zeta basis, and MP2 in a quadruple-zeta one, in the DFT code (1 atoms): 3 s on 4 vCPUs (AMD EPYC).", "CCSD(T) in a triple-zeta basis, and MP2 in a quadruple-zeta one, in the DFT code (13 atoms): 26 s on 8 vCPUs (AMD EPYC).", "search for the saddle point, with the learned potential OrbMol-v2 (14 atoms): 114 s on 4 vCPUs (AMD EPYC).", "PBE0-D3(BJ) saddle search and vibrations, in the DFT code (14 atoms): 244 s on 4 vCPUs (AMD EPYC)."]}